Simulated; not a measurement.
{"formula": "ZnBe3Se4", "space_group": "P-43m", "property": "point defect", "of": {"defect": "Se on Zn's site"}, "method": {"name": "HSE06 supercell at one k-point, with the atoms held where r²SCAN left them after a search in PBEsol, and corrected for its size", "program": "VASP 6.6.1, with our DFT code for the band gap and the permittivities, and pydefect 0.10.1 for the correction", "known_error": "This sort of defect wasn't checked systematically, but donors' levels deeper than 0.1 eV were 0.3 eV from measured ones on average, and anion vacancies' 0.5 eV."}, "notes": ["Only the nearest neighbours are listed, so longer bonds may be left out.", "The remaining notes are on the crystal's structure and ground state.", "The gap in r²SCAN is typically 20 to 30% too narrow, by our tests."], "caution": "Some of these results are doubtful; see the notes after them.", "structure": {"cell": {"a": 5.293}, "sites": [["Zn", "1a", 0, 0, 0], ["Be", "3c", 0, 0.5, 0.5], ["Se", "4e", 0.2618, 0.2618, 0.2618]], "relaxed_in": "r²SCAN", "starting_structure": "a calculated one, made by putting other elements into a structure from the Materials Project or the Crystallography Open Database and relaxing it with the learned potential PET-OMat"}, "values": {"host_band_gap_eV": 3.56, "stable_charges": [2, 1, 0, -2], "further_charges_may_be_stable": true, "transition_levels": [{"charges": "+2/+1", "above_valence_band_eV": 0.4, "below_conduction_band_eV": 3.16}, {"charges": "+1/0", "above_valence_band_eV": 0.96, "below_conduction_band_eV": 2.6}, {"charges": "0/-2", "above_valence_band_eV": 2.25, "below_conduction_band_eV": 1.31}]}, "ground_state": {"method": "r²SCAN", "program": "our DFT code", "energy_above_hull_meV_per_atom": 25, "magnetic_order": "none"}, "notes_on_the_results": {"notes": ["Charges from +4 to −2 were calculated, in a supercell of 64 atoms whose images lie 10.6 Å apart. There, at one mean-value k-point, away from Γ, VASP relaxed 27 defect structures with PBEsol, and then, with r²SCAN, the best at each charge that the defect held. A relaxation stops, often at its first step in the second functional, once it is predicted to gain under 4 meV more in the first or 8 meV in the second, and that gain is counted. One that runs out of steps may have up to 50 meV left. The size correction (after Kumagai and Oba) uses a static permittivity of 8.1.", "VASP then ran HSE06 on five of the defect's structures and on the perfect cell, with the atoms held. Those are the states that were stable in r²SCAN or might become so, and the hybrid hasn't tested any other charge. The valence-band top is the perfect cell's highest level, moved by r²SCAN's step from its k-point to the true top, and the gap of 3.6 eV is HSE06's by our DFT code.", "As the Fermi level rises through the gap, the defect's charge goes from +2 to +1, then 0, then −2. (+2/+1) lies 0.40 eV above the valence-band top and 3.16 eV below the conduction-band bottom. (+1/0) lies 0.96 eV above the valence-band top and 2.60 eV below the conduction-band bottom. (0/−2) lies 2.25 eV above the valence-band top and 1.31 eV below the conduction-band bottom. It takes more than one electron at once, but there the charge −1 lies 0.03 eV higher, so near that a negative U isn't shown.", "Counting from the valence-band top, the study from r²SCAN's energies, in the same gap, has (+2/+1) at 0.45 eV; (+1/0) at 1.05 eV; (0/−2) at 2.25 eV.", "At a charge of +2, it has 4 Se at 2.49 to 2.59 Å, where Zn had 4 Se at 2.40 Å. At a charge of +1, with one unpaired electron and 83% of the atoms' spin on two Se, it has 4 Se at 2.50 to 2.94 Å, where Zn had 4 Se at 2.40 Å, and lies 0.5 Å off the site. At a charge of 0, it has 3 Se at 2.51 Å, where Zn had 4 Se at 2.40 Å (of which 1 Se is now 3.20 Å away), and lies 0.8 Å off the site. At a charge of −2, it has 2 Be at 2.27 to 2.34 Å and 2 Se at 2.34 to 2.68 Å, where Zn had 4 Se at 2.40 Å (of which 2 Se are now 3.34 Å away), and lies 1.5 Å off the site, and one Se atom has moved 1.0 Å away from the defect's site, and two Se have formed a bond of 2.85 Å.", "HSE06 often makes so wide a gap too narrow, by a few tenths of an eV or, in the widest, by over 2 eV, so levels may lie further from one edge or both than is given, and one just inside the true gap may be missed."]}, "run_times": {"this_property": ["Our DFT code, r²SCAN single point (8 atoms, 54 k-points): 6 s on 4 vCPUs (AMD EPYC).", "Our DFT code, HSE06 single point (8 atoms, 32 k-points): 10 s on 16 vCPUs (AMD EPYC).", "Our DFT code, r²SCAN single point with band energies (8 atoms, 128 k-points, bands at 4 k-points): 9 s on 4 vCPUs (AMD EPYC).", "Our DFT code, r²SCAN DFPT Γ-point phonons, permittivity and Born charges with their ground state (8 atoms, 54 k-points, further k-points of its own for the field's response): 44 s on 4 vCPUs (AMD EPYC).", "pydefect, finite-size charge corrections, 29 runs: 2 to 3 s each on 4 vCPUs, summing to 82 s.", "Its runs, timed or not, include those on the perfect crystal, and the semilocal search for the defect's structures."]}}